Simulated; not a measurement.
{"formula": "Y4AlSe2", "space_group": "Cmcm", "property": "plasma frequency and Fermi velocity", "method": {"name": "r²SCAN+rVV10", "program": "The DFT code and BoltzTraP2 26.3.1", "known_error": "In our tests on 28 metals, its plasma frequencies missed the measured ones by 13% in the median and were mostly too high, most of all in the magnets Fe and FeSn, at 1.7 and 2.6 times the measured."}, "notes": ["BoltzTraP2 interpolated the bands from 1877 irreducible k-points. The sums over the Fermi surface are at 300 K, without spin–orbit coupling. The plasma frequency is Drude's, unscreened. All electrons are taken to have one mean free path λ, which isn't calculated. Correlations that make electrons heavier are left out."], "structure": {"cell": {"a": 3.993, "b": 13.345, "c": 13.751}, "sites": [["Y", "4a", 0, 0, 0], ["Y", "4c", 0, 0.4367, 0.25], ["Y", "8f", 0, 0.2745, 0.6251], ["Al", "4c", 0, 0.1043, 0.25], ["Se", "8f", 0, 0.3622, 0.0592]], "relaxed_in": "r²SCAN+rVV10", "starting_structure": "a calculated one from the Alexandria database"}, "values": {"plasma_frequency_eV": 2.15, "rms_fermi_velocity_1e5_m_per_s": 2.7, "resistivity_times_mean_free_path_1e-16_ohm_m2": 30.9, "lowest_plasma_frequency_eV": 1.59, "highest_plasma_frequency_eV": 2.57, "resistivity_times_mean_free_path_along_best_axis_1e-16_ohm_m2": 22.6, "resistivity_times_mean_free_path_along_worst_axis_1e-16_ohm_m2": 48.2}, "ground_state": {"method": "r²SCAN+rVV10", "program": "dft", "energy_above_hull_meV_per_atom": 34, "magnetic_order": "none"}, "notes_on_the_results": {"notes": ["The plasma frequency is 2.57 eV along a, 2.16 along b and 1.59 along c, with a root mean square of 2.15. On their own k-mesh, these sums have 0.63 states per eV and atom at the Fermi level.", "The resistivity times λ is 22.6 × 10⁻¹⁶ Ω m² along a, 31.1 along b and 48.2 along c, with a harmonic mean of 30.9."]}, "run_times": {"this_property": ["r²SCAN+rVV10 single point with band energies, 10 runs (14 atoms, 180 k-points): from 12 s (bands at 50 k-points) to 52 s (bands at 714 k-points) on 16 vCPUs, summing to 5.2 min.", "BoltzTraP2, band interpolation and Boltzmann transport, 5 runs (14 atoms, 7 bands): from 2 s (50 irreducible k-points) to 20 s (1,877 irreducible k-points) on 4 vCPUs (AMD EPYC), summing to 32 s.", "Together these used 86 vCPU-minutes."]}}